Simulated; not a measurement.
{"formula": "Pb7Bi4Se13", "space_group": "C2/m", "property": "relaxed structure and ground state", "method": {"name": "r²SCAN0", "program": "dft", "in_general": "The crystal is relaxed with density functional theory in a plane-wave PAW code, using r²SCAN0, a hybrid of r²SCAN with a quarter of exact exchange, with spin. DFT starts from a learned potential's guess (PET-MAD or PET-OMat) where that lies near the starting structure, and from the starting structure too where the guess goes far. A few collinear magnetic orders are tried wherever a moment survives, and the relaxation keeps the starting symmetry unless such an order lowers it. All this is at 0 K, for perfectly ordered crystals, without zero-point energy, spin–orbit coupling, a Hubbard U or long-range dispersion forces. Here r²SCAN relaxes each crystal first and searches its magnetic orders. r²SCAN0 then relaxes it again on a coarser k-mesh, and its energy is corrected to the usual mesh by the change that r²SCAN shows between the two. In HSE06, where we tested it, that leaves an error of about 2 meV per atom in an insulator, and up to 20 in a metal. Where both functionals give a crystal no moments and a gap of over 0.15 eV, and r²SCAN shows that the coarser mesh displaces its structure, that is corrected in the same way.", "caveats": ["Here k is in the reciprocal axes of the conventional cell. r²SCAN0 is meant for wide gaps. In our tests, those that it put under 5 eV were 0.8 eV too wide on average.", "Spin–orbit coupling, which is left out, may narrow this gap. In our tests on 266 insulators with bismuth, pooled over methods from PBE and r²SCAN to hybrids and G₀W₀, it took 0.45 eV off the gap in the median, and up to 1.7.", "The real crystal has Pb and Bi partly mixed. This is an ordered model of it."]}, "structure": {"cell": {"a": 14.15, "b": 4.238, "c": 23.886, "beta": 96.79}, "sites": [["Pb", "2a", 0, 0, 0], ["Pb", "4i", 0.1447, 0, 0.543], ["Pb", "4i", 0.2542, 0, 0.2873], ["Pb", "4i", 0.4756, 0, 0.1607], ["Bi", "4i", 0.2572, 0, 0.9135], ["Bi", "4i", 0.4397, 0, 0.6233], ["Se", "2d", 0, 0.5, 0.5], ["Se", "4i", 0.0746, 0, 0.6503], ["Se", "4i", 0.1229, 0, 0.1162], ["Se", "4i", 0.1522, 0, 0.8098], ["Se", "4i", 0.2101, 0, 0.4068], ["Se", "4i", 0.3692, 0, 0.0416], ["Se", "4i", 0.3861, 0, 0.73]], "relaxed_in": "r²SCAN0", "starting_structure": "a calculated one from the Materials Project", "before_relaxation": {"space_group": "C2/m", "cell": {"a": 14.303, "b": 4.3, "c": 23.938, "beta": 97.31}, "sites": [["Pb", "2a", 0, 0, 0], ["Pb", "4i", 0.1465, 0, 0.542], ["Pb", "4i", 0.2673, 0, 0.2819], ["Pb", "4i", 0.4892, 0, 0.1632], ["Bi", "4i", 0.2515, 0, 0.9133], ["Bi", "4i", 0.4385, 0, 0.6227], ["Se", "2d", 0, 0.5, 0.5], ["Se", "4i", 0.0767, 0, 0.6525], ["Se", "4i", 0.1264, 0, 0.1182], ["Se", "4i", 0.1423, 0, 0.8068], ["Se", "4i", 0.2078, 0, 0.4104], ["Se", "4i", 0.3684, 0, 0.0399], ["Se", "4i", 0.3769, 0, 0.7303]]}}, "values": {"volume_Å3_per_atom": 29.63, "density_g_per_cm3": 7.74, "formation_energy_eV_per_atom": -0.572, "band_gap_eV": 1.83, "least_direct_gap_eV": 1.83, "magnetic_order": "none"}, "notes_on_the_results": {"notes": ["Relaxed Pb₇Bi₄Se₁₃: space group C2/m, 24 atoms in the primitive cell, 29.63 Å³ per atom, 7.74 g/cm³", "Neighbours: Pb1 and Pb4 have 6 Se at 2.93 to 3.24 Å [PbSe₆ octahedron, uneven bonds, angles 82 to 98°]. Pb2 has 6 Se (5 at 2.86 to 3.09 and 1 at 3.49 Å). Pb3 has 7 Se (3 at 2.90 to 2.99 and 4 at 3.42 to 3.52 Å). Bi1 and Bi2 have 6 Se at 2.73 to 3.28 Å [BiSe₆ octahedron, uneven bonds, angles 85 to 96°]. Se1 has 4 Pb at 3.04 Å and 2 Bi at 3.16 Å. Se2 has 3 Pb (1 at 2.86 and 2 at 3.42 Å) and 2 Bi at 2.87 Å. Se3 has 2 Bi at 2.86 Å and 3 Pb (1 at 3.10 and 2 at 3.24 Å). Se4 has 1 Bi at 2.73 Å and 4 Pb (2 at 2.93 and 2 at 3.52 Å). Se5 has 4 Pb (1 at 2.99, 2 at 3.09 and 1 at 3.49 Å) and 2 Bi at 3.02 Å. Se6 has 3 Bi (2 at 3.05 and 1 at 3.28 Å) and 3 Pb at 3.06 Å. Se7 has 1 Bi at 2.74 Å and 3 Pb (2 at 2.90 and 1 at 3.07 Å).", "DFT ends in this structure both from the starting structure and from a learned potential's guess. Those two relaxations were in r²SCAN, from whose result r²SCAN0 went on.", "Formation energy: −0.572 eV per atom, from fcc Pb (space group Fm-3m), rhombohedral Bi (space group R-3m) and trigonal Se (space group P3_121).", "Magnetism: no moments.", "r²SCAN had relaxed the crystal to 29.84 Å³ per atom.", "Band gap (r²SCAN0): 1.83 eV, direct, at the zone-boundary point k = (1, 0, −0.5). Spin–orbit coupling, which is left out, may narrow this gap. In our tests on 266 insulators with bismuth, pooled over methods from PBE and r²SCAN to hybrids and G₀W₀, it took 0.45 eV off the gap in the median, and up to 1.7. On this structure r²SCAN's gap is 0.89 eV, and direct. Here k is in the reciprocal axes of the conventional cell. r²SCAN0 is meant for wide gaps. In our tests, those that it put under 5 eV were 0.8 eV too wide on average."]}, "run_times": {"this_calculation": ["The learned potential PET-MAD, first guess at the structure, which DFT may not use (24 atoms): 15 s on 4 vCPUs (AMD EPYC).", "r²SCAN single point, 3 runs (24 atoms): from 19 s (15 k-points) to 55 s (20 k-points, spin-polarised) on 4 vCPUs, summing to 2.0 min.", "r²SCAN single point, 2 runs (24 atoms): 22 s (60 k-points) and 33 s (96 k-points) on 16 vCPUs (Intel Xeon).", "r²SCAN relaxation (24 atoms, 40 k-points, 8 steps): 45 s on 16 vCPUs (Intel Xeon).", "r²SCAN relaxation (24 atoms, 20 k-points, 7 steps): 1.8 min on 4 vCPUs (Intel Xeon Platinum 8259CL).", "r²SCAN0 relaxation (24 atoms, 15 k-points, 7 steps): 4.3 min on 32 vCPUs (Intel Xeon).", "r²SCAN single point with band energies, 3 runs (24 atoms, 40 k-points): from 16 s (bands at 22 k-points) to 61 s (bands at 98 k-points) on 16 vCPUs, summing to 1.8 min.", "r²SCAN0 single point (24 atoms, 20 k-points): 32 s on 32 vCPUs (AMD EPYC).", "r²SCAN0 single point with band energies (24 atoms, 20 k-points, bands at 7 k-points): 64 s on 32 vCPUs (AMD EPYC).", "Together these used 4.3 vCPU-hours."]}}